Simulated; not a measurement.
{"property": "XPS core-level shifts at a defect", "host": "wurtzite GaN", "formula": "GaN", "space_group": "P6_3mc", "defect": "Ge on a site of Ga next to Li on a site of Ga", "symbol": "Ge_Ga–Li_Ga(-1)", "charge": -1, "series": ["Core-level shifts of Ge in wurtzite GaN", "Core-level shifts of Li in wurtzite GaN", "Core-level shifts of the host's atoms around a guest on a site of Ga next to Li on a site of Ga in wurtzite GaN"], "method": "Every value is calculated by DFT, and not measured, in the plane-wave PAW program VASP 6.6.1. The cell has 156 sites, on a lattice from r²SCAN in our DFT code, with one mean-value k-point, a cutoff of 410 eV, a finer grid for the density than usual and the PAW files Ga_d_GW, Ge_d_GW, Li_GW and N. The start is the lowest state of this charge in an earlier search of many sites, shapes and spins, in r²SCAN and HSE06. Its relaxation is in the meta-GGA r²SCAN, as a closed shell. That state's bonds, charges and core levels are used to choose at most three atoms, within 5.5 Å of the defect. On that structure, r²SCAN, the screened hybrid HSE06 and the GGA PBEsol give each one's binding energy as the difference of two total energies (ΔSCF), without and with a whole core hole. Its electron leaves the cell, the valence electrons relax, and the atoms and the other core electrons are held. The hole has no spin, and there is no spin–orbit coupling. Such an energy holds a constant of the PAW file, so only its shift is given, from a reference in the same supercell. Our own code aligns each cell with the perfect one by its far atoms' core levels, and takes out the potential of a charged defect's images, as Kumagai and Oba's point charges (Phys. Rev. B 89, 195205) in the crystal's calculated static permittivity. Bader charges are from critic2, with the smooth valence density summed in the whole density's basins, so they can differ from all-electron ones. The warm-ups start from neutral atoms' density, which in a charged cell draws a harmless warning from VASP's mixer (BRMIX).", "definitions": "A positive shift is to a higher binding energy. It's that between two peaks of one sample, with one Fermi level, in the limit of few defects. A defect that moves the Fermi level also moves all the peaks together, which isn't counted. A charged defect's own potential is counted, with no screening by free carriers or by a nearby defect of the other sign. The initial-state part is from the Kohn–Sham core level in the ground state, and the screening part is the rest, which is negative where the electrons screen the hole better than at the reference. The final state is the one that an SCF with a closed shell reached, and there are no satellites, widths or intensities. Few atoms lie beside a dilute defect, so a shift doesn't show that its peak could be seen. A small v is a vacancy.", "lab_check": "This method missed its lab check, whose mark was a mean miss of 25%. On 36 shifts of a host's atom with one or two known bonds changed, r²SCAN's mean miss was 0.63 eV, or 56% of the measured shifts' mean size (59% in HSE06 and 52% in PBEsol). Of the 34 that were measured at 0.3 eV or more, it gave 33 the right sign and 1 almost no shift, but it gave the smaller shift of Si–H in silicon the wrong sign. All are lines of O, C, Si, Ge or As, so no metal's line was checked, and none was measured at a lone defect in a bulk crystal. They are of the same bond at a surface, at an interface or in a film, where its strain, screening and charge differ. Our shift was too large in 13 of the 14 where our defect was charged (mostly O–H), and too small in 15 of the 22 where it was neutral. On 6 shifts between two forms of a guest, mostly in heavily doped or implanted samples, r²SCAN's mean miss was 2.55 eV (89%), with every sign right. Most of that miss is from two shifts in SiO₂ between forms of opposite charge, which it made about 2.5 times too large.", "known_error": "In our tests in r²SCAN, a cell about twice as large moved 35 shifts at 16 charged defects by a mean 0.02 eV (1.5% of their mean size) and at most 0.08, and 12 shifts at 6 neutral ones by a mean 0.04 eV (6%) and at most 0.15, at a deep defect in silicon. A cutoff of 600 eV with harder PAW files for the light elements moved 20 shifts by a mean 0.01 eV (0.7%). Like atoms' core levels in the perfect cells differ by up to 0.04 eV, and mostly by under 0.01, so a shift of under 0.1 eV means little. Searching 61 defects again, with three times the random moves, found a lower state at 7 of their 183 stable charges (4%).", "lines": [{"line": "Ge 2p", "atom": "Ge1", "which": "the defect's own Ge", "neighbours_in_r²SCAN": "4 N at 1.82 to 1.90 Å", "Bader_charge_in_r²SCAN_e": 2.02, "against": "the line of Ge_Ga(+1) in the same crystal", "shift_eV": {"r²SCAN": -0.97, "HSE06": -0.99, "PBEsol": -0.95}, "agreement_between_methods": "The three methods agree on the sign. They span 0.04 eV, or 4% of their mean size.", "parts_in_r²SCAN_eV": {"initial_state": -0.98, "screening": 0.01}, "alignment_and_images_included_in_r²SCAN_eV": -0.73, "reference_sites_in_r²SCAN": [{"neighbours": "4 N at 1.88 to 1.89 Å", "Bader_charge_e": 2.03}]}, {"line": "Li 1s", "atom": "Li2", "which": "the defect's own Li", "neighbours_in_r²SCAN": "4 N at 2.01 to 2.09 Å", "Bader_charge_in_r²SCAN_e": 0.83, "against": "the line of Li_Ga(-2) in the same crystal", "shift_eV": {"r²SCAN": 0.51, "HSE06": 0.53, "PBEsol": 0.5}, "agreement_between_methods": "The three methods agree on the sign. They span 0.03 eV, or 6% of their mean size.", "parts_in_r²SCAN_eV": {"initial_state": 0.5, "screening": 0.01}, "alignment_and_images_included_in_r²SCAN_eV": 0.33, "reference_sites_in_r²SCAN": [{"neighbours": "4 N at 2.03 to 2.04 Å", "Bader_charge_e": 0.83}]}, {"line": "N 1s", "atom": "N3", "which": "the N whose bonds the defect changes most, or one of several such, which is on or near a site of its own, 1.8 Å from the nearest part of the defect", "neighbours_in_r²SCAN": "1 Ge at 1.82 Å, 2 Ga at 1.92 Å and 1 Li at 2.09 Å", "Bader_charge_in_r²SCAN_e": -1.64, "against": "the line of N in the perfect crystal", "shift_eV": {"r²SCAN": -0.67, "HSE06": -0.7, "PBEsol": -0.68}, "agreement_between_methods": "The three methods agree on the sign. They span 0.03 eV, or 4% of their mean size.", "parts_in_r²SCAN_eV": {"initial_state": -0.79, "screening": 0.12}, "alignment_and_images_included_in_r²SCAN_eV": -0.41, "reference_sites_in_r²SCAN": [{"neighbours": "4 Ga at 1.95 Å", "Bader_charge_e": -1.61}]}], "structure_in_r²SCAN": {"shape": "One Ge lies on a 4-fold site of Ga, with 4 N at 1.82 to 1.90 Å. One Li lies on a 4-fold site of Ga, with 4 N at 2.01 to 2.09 Å. Those two atoms are 3.16 Å apart.", "largest_force_eV_per_Å": 0.02, "triplet_above_the_closed_shell_at_this_structure_and_k_point_eV": 2.98, "nearest_and_most_shifted_atoms": {"columns": "atom, x, y and z (Å from the defect's middle), Bader charge (e), and initial-state shift (eV; Ga 2p, Ge 2p, Li 1s and N 1s) from its own site in the perfect crystal, or for one of the defect's own atoms from its reference", "rows": ["Ge1 0.000 -0.931 -1.279 +2.02 -0.98", "Li2 0.000 0.931 1.279 +0.83 +0.50", "N3 0.000 -1.021 0.543 -1.64 -0.79", "N4 0.000 0.843 -1.938 -1.61 +0.12", "N5 1.544 -1.817 -1.948 -1.61 +0.25", "N6 -1.544 -1.814 -1.950 -1.61 +0.25", "N7 1.658 1.865 0.621 -1.65 -1.48", "N8 -1.659 1.865 0.623 -1.64 -1.48", "N9 0.001 0.909 3.302 -1.65 -1.49", "Ga10 -1.581 -1.827 1.266 +1.62 -0.40", "Ga11 1.580 -1.828 1.268 +1.62 -0.40", "Ga12 -1.560 1.813 3.845 +1.61 -0.66", "Ga13 -1.605 1.828 -1.255 +1.60 -0.47", "Ga14 1.563 1.813 3.845 +1.61 -0.66", "Ga15 1.586 3.632 1.272 +1.61 -0.66", "Ga16 1.604 1.830 -1.256 +1.60 -0.47", "Ga17 -1.588 3.633 1.273 +1.61 -0.66"]}, "references": {"Ge_Ga(+1)": "One Ge lies on a 4-fold site of Ga, with 4 N at 1.88 to 1.89 Å.", "Li_Ga(-2)": "One Li lies on a 4-fold site of Ga, with 4 N at 2.03 to 2.04 Å."}, "primitive_cell_Å": ["3.1839 0.0000 0.0000", "-1.5920 2.7574 0.0000", "0.0000 0.0000 5.1846"], "supercell_matrix": [[3, -1, 1], [-2, -3, 2], [1, -2, -2]], "nearest_image_Å": 12.6}, "run_times": ["r²SCAN relaxation in VASP, with core levels and a triplet's single point, 3 runs (156 atoms): 1,032 to 1,156 s each on 16 vCPUs (AMD EPYC, Intel Xeon).", "r²SCAN relaxation of the perfect cell in VASP, with core levels (156 atoms): 701 s on 16 vCPUs (AMD EPYC).", "r²SCAN single point in VASP, and its Bader charges in critic2, 4 runs (156 atoms): 462 to 809 s each on 16 vCPUs (AMD EPYC, Intel Xeon).", "r²SCAN single points without a core hole and with each, in VASP, from a semilocal warm-up, 4 runs (156 atoms): 970 to 1,678 s each on 16 vCPUs (AMD EPYC).", "HSE06 single point without a core hole, in VASP, from a semilocal warm-up, 4 runs (156 atoms): 2,298 to 3,015 s each on 16 vCPUs (AMD EPYC).", "HSE06 single point with a core hole, in VASP, from a semilocal warm-up, 6 runs (156 atoms): 1,786 to 2,650 s each on 16 vCPUs (AMD EPYC, Intel Xeon).", "PBEsol single points without a core hole and with each, in VASP, from a semilocal warm-up, 4 runs (156 atoms): 486 to 1,311 s each on 16 vCPUs (AMD EPYC).", "PBEsol single point without a core hole, in VASP, from a semilocal warm-up (156 atoms): 181 s on 16 vCPUs (Intel Xeon)."]}